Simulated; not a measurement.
{"material": "amorphous Tm₀.₈Al₀.₂O₁.₀₉N₀.₂₇ on GaN", "family": "amorphous insulators on GaN and silicon carbide", "design": {"channel": "GaN", "host": "Tm", "guest": "Al", "share": 0.2, "nitrogen": 0.2}, "what": "one periodic stack of amorphous Tm₀.₈Al₀.₂O₁.₀₉N₀.₂₇ and GaN(0001), with two interfaces", "formula": "Al9Ga120Tm37H18N134O57", "method": "Quenched from the melt with the learned potential PET-MAD, and partly relaxed in r²SCAN (our DFT code) with the channel's inner planes held. The barriers use this stack's line-up, HSE06 edges for the channel, and dielectric-dependent PBE0 edges for the vibrating glass. The channel is two mirrored halves, whose backs are capped with hydrogen and face each other across a gap.", "check_against_measurements": {"summary": "Barriers for holes were compared with 18 photoemission values from three groups, mostly of simple oxides on GaN. A change of insulator within one group's values was 0.63 eV off, against 1.03 eV for predicting no change, but among the metal oxides alone it was hardly better than predicting no change. Barriers for electrons failed the same check (1.6 eV off, no better than no change), and oxynitrides, the interface's own dipole and the other properties are unchecked.", "properties": {"barrier for holes": {"bar": "missed, with an error in a change of 0.63 eV, where 0.5 was allowed and predicting no change gives 1.03", "least_change_taken_as_resolved": "0.65 eV"}}, "failed": {"barrier for electrons": "an error in a change of 1.63 eV, against a bar of 0.50 and 1.60 for predicting no change"}}, "known_limit": "Against 12 measured cases on GaN and SiC, ten of this method's conduction edges were within about 0.8 eV, as often high as low. MgO's was about 3 eV too low, and that of an oxide of Al and Ti 1.5 eV too high. So a change in the barrier for electrons between insulators was no better than predicting none. Where our DFT code holds a lanthanide's 4f shell in the core, it uses pslibrary's PAW files with an added f projector. That projector was set by agreement with VASP, so a repeat in VASP isn't wholly independent.", "caveats": ["The learned potential treated Tm as Lu. DFT has Tm with its 4f shell in the core, so the edges leave out any 4f levels.", "By our own rule, a cell is partly crystallised if its cations' strongest Bragg peak is over half a perfect crystal's. Glassy ones have 0.15 to 0.4 of it, and some lie between.", "The hybrid's gaps of these glasses can miss those of real films by about 2 eV either way. Silica's is 9.9 eV against a measured 8.9 (Afanas'ev and Stesmans, 2000), and MgO's barriers on GaN are 2.3 eV for holes and 0.1 for electrons, against a measured 1.2 and 2.8 (Supardan and colleagues, 2019)."], "quench_ps": 13.8, "partly_crystallised": false, "strongest_bragg_peak_of_the_cations": 0.407, "barriers_ev": {"electrons": 1.442, "holes": -0.306}, "r2scan_gap_at_one_k_point_ev": 0.991, "largest_force_left_ev_angstrom": 0.093, "structure_from_learned_potential": {"lattice_angstrom": [[9.567, 5.524, 0.0], [-9.567, 5.524, 0.0], [0.0, 0.0, 44.876]], "sites_fractional": [["Ga", 0.9998, 0.5026, 0.6251], ["Ga", 0.1635, 0.834, 0.6261], ["Ga", 1.0, 0.999, 0.6263], ["Ga", 0.1665, 0.334, 0.6258], ["Ga", 0.334, 0.6671, 0.6246], ["Ga", 0.3337, 0.1677, 0.6156], ["Ga", 0.5024, 0.5021, 0.6256], ["Ga", 0.6645, 0.8332, 0.6241], ["Ga", 0.4941, 0.9959, 0.625], ["Ga", 0.6676, 0.3329, 0.624], ["Ga", 0.8337, 0.6673, 0.6247], ["Ga", 0.8348, 0.1697, 0.6256], ["N", 0.1658, 0.6682, 0.6106], ["N", 0.332, 0.9995, 0.6097], ["N", 0.1648, 0.1665, 0.611], ["N", 0.3343, 0.4978, 0.6112], ["N", 0.5001, 0.8346, 0.6099], ["N", 0.5013, 0.3357, 0.6104], ["N", 0.6664, 0.6671, 0.6107], ["N", 0.8347, 0.0022, 0.6119], ["N", 0.6641, 0.1634, 0.6116], ["N", 0.8329, 0.5001, 0.6105], ["N", 0.9996, 0.8355, 0.6105], ["N", 0.0002, 0.335, 0.6112], ["Ga", 0.1664, 0.6666, 0.5674], ["Ga", 0.333, 0.9973, 0.5659], ["Ga", 0.1638, 0.1665, 0.5663], ["Ga", 0.3336, 0.4999, 0.5675], ["Ga", 0.5, 0.8332, 0.5668], ["Ga", 0.5025, 0.3362, 0.566], ["Ga", 0.667, 0.667, 0.5672], ["Ga", 0.8335, 0.0003, 0.5677], ["Ga", 0.6665, 0.1657, 0.5675], ["Ga", 0.8343, 0.5008, 0.5671], ["Ga", 0.0002, 0.8337, 0.5674], ["Ga", 0.9998, 0.3339, 0.5675], ["N", 0.0, 0.5, 0.5531], ["N", 0.1667, 0.8333, 0.5531], ["N", 0.0, 0.0, 0.5531], ["N", 0.1667, 0.3333, 0.5531], ["N", 0.3333, 0.6667, 0.5531], ["N", 0.3333, 0.1667, 0.5531], ["N", 0.5, 0.5, 0.5531], ["N", 0.6667, 0.8333, 0.5531], ["N", 0.5, 0.0, 0.5531], ["N", 0.6667, 0.3333, 0.5531], ["N", 0.8333, 0.6667, 0.5531], ["N", 0.8333, 0.1667, 0.5531], ["Ga", 0.0, 0.5, 0.5095], ["Ga", 0.1667, 0.8333, 0.5095], ["Ga", 0.0, 0.0, 0.5095], ["Ga", 0.1667, 0.3333, 0.5095], ["Ga", 0.3333, 0.6667, 0.5095], ["Ga", 0.3333, 0.1667, 0.5095], ["Ga", 0.5, 0.5, 0.5095], ["Ga", 0.6667, 0.8333, 0.5095], ["Ga", 0.5, 0.0, 0.5095], ["Ga", 0.6667, 0.3333, 0.5095], ["Ga", 0.8333, 0.6667, 0.5095], ["Ga", 0.8333, 0.1667, 0.5095], ["N", 0.1667, 0.6667, 0.4952], ["N", 0.3333, 1.0, 0.4952], ["N", 0.1667, 0.1667, 0.4952], ["N", 0.3333, 0.5, 0.4952], ["N", 0.5, 0.8333, 0.4952], ["N", 0.5, 0.3333, 0.4952], ["N", 0.6667, 0.6667, 0.4952], ["N", 0.8333, 1.0, 0.4952], ["N", 0.6667, 0.1667, 0.4952], ["N", 0.8333, 0.5, 0.4952], ["N", 0.0, 0.8333, 0.4952], ["N", 1.0, 0.3333, 0.4952], ["Ga", 0.1667, 0.6667, 0.4516], ["Ga", 0.3333, 1.0, 0.4516], ["Ga", 0.1667, 0.1667, 0.4516], ["Ga", 0.3333, 0.5, 0.4516], ["Ga", 0.5, 0.8333, 0.4516], ["Ga", 0.5, 0.3333, 0.4516], ["Ga", 0.6667, 0.6667, 0.4516], ["Ga", 0.8333, 1.0, 0.4516], ["Ga", 0.6667, 0.1667, 0.4516], ["Ga", 0.8333, 0.5, 0.4516], ["Ga", 0.0, 0.8333, 0.4516], ["Ga", 1.0, 0.3333, 0.4516], ["N", 0.0, 0.5, 0.4373], ["N", 0.1667, 0.8333, 0.4373], ["N", 0.0, 0.0, 0.4373], ["N", 0.1667, 0.3333, 0.4373], ["N", 0.3333, 0.6667, 0.4373], ["N", 0.3333, 0.1667, 0.4373], ["N", 0.5, 0.5, 0.4373], ["N", 0.6667, 0.8333, 0.4373], ["N", 0.5, 0.0, 0.4373], ["N", 0.6667, 0.3333, 0.4373], ["N", 0.8333, 0.6667, 0.4373], ["N", 0.8333, 0.1667, 0.4373], ["Ga", 0.0, 0.5, 0.3937], ["Ga", 0.1667, 0.8333, 0.3937], ["Ga", 0.0, 0.0, 0.3937], ["Ga", 0.1667, 0.3333, 0.3937], ["Ga", 0.3333, 0.6667, 0.3937], ["Ga", 0.3333, 0.1667, 0.3937], ["Ga", 0.5, 0.5, 0.3937], ["Ga", 0.6667, 0.8333, 0.3937], ["Ga", 0.5, 0.0, 0.3937], ["Ga", 0.6667, 0.3333, 0.3937], ["Ga", 0.8333, 0.6667, 0.3937], ["Ga", 0.8333, 0.1667, 0.3937], ["N", 0.1667, 0.6667, 0.3795], ["N", 0.3333, 1.0, 0.3795], ["N", 0.1667, 0.1667, 0.3795], ["N", 0.3333, 0.5, 0.3795], ["N", 0.5, 0.8333, 0.3795], ["N", 0.5, 0.3333, 0.3795], ["N", 0.6667, 0.6667, 0.3795], ["N", 0.8333, 1.0, 0.3795], ["N", 0.6667, 0.1667, 0.3795], ["N", 0.8333, 0.5, 0.3795], ["N", 0.0, 0.8333, 0.3795], ["N", 1.0, 0.3333, 0.3795], ["H", 0.3333, 1.0, 0.3567], ["H", 0.1667, 0.1667, 0.3567], ["H", 0.3333, 0.5, 0.3567], ["H", 0.5, 0.8333, 0.3567], ["H", 0.6667, 0.6667, 0.3567], ["H", 0.6667, 0.1667, 0.3567], ["H", 0.8333, 0.5, 0.3567], ["H", 0.0, 0.8333, 0.3567], ["H", 1.0, 0.3333, 0.3567], ["Ga", 0.0015, 0.5017, 0.0007], ["Ga", 0.1657, 0.8325, 0.0004], ["Ga", 0.0029, 0.9984, 0.997], ["Ga", 0.1705, 0.3354, 0.9999], ["Ga", 0.332, 0.6691, 0.0009], ["Ga", 0.3399, 0.1785, 0.0011], ["Ga", 0.5005, 0.5033, 0.9997], ["Ga", 0.6692, 0.8403, 0.003], ["Ga", 0.4962, 0.0018, 0.9978], ["Ga", 0.6708, 0.342, 0.9994], ["Ga", 0.8344, 0.6698, 0.002], ["Ga", 0.8414, 0.1687, 0.0006], ["N", 0.1666, 0.6684, 0.015], ["N", 0.332, 0.0045, 0.0133], ["N", 0.166, 0.1671, 0.0137], ["N", 0.3349, 0.5021, 0.0143], ["N", 0.4991, 0.838, 0.0141], ["N", 0.5064, 0.3411, 0.0148], ["N", 0.6662, 0.6683, 0.0146], ["N", 0.8405, 0.0034, 0.0149], ["N", 0.6698, 0.1706, 0.0122], ["N", 0.8363, 0.5037, 0.0146], ["N", 0.001, 0.8351, 0.0147], ["N", 0.0053, 0.3375, 0.0143], ["Ga", 0.1666, 0.667, 0.0583], ["Ga", 0.3334, 0.0005, 0.0574], ["Ga", 0.1657, 0.166, 0.0575], ["Ga", 0.3336, 0.5, 0.0579], ["Ga", 0.4996, 0.8343, 0.0579], ["Ga", 0.5012, 0.3345, 0.0582], ["Ga", 0.6662, 0.6662, 0.0582], ["Ga", 0.8354, 0.0009, 0.0581], ["Ga", 0.6669, 0.1669, 0.0569], ["Ga", 0.8337, 0.5002, 0.0582], ["Ga", 0.0005, 0.8344, 0.058], ["Ga", 0.001, 0.3339, 0.0579], ["N", 0.0, 0.5, 0.0721], ["N", 0.1667, 0.8333, 0.0721], ["N", 0.0, 0.0, 0.0721], ["N", 0.1667, 0.3333, 0.0721], ["N", 0.3333, 0.6667, 0.0721], ["N", 0.3333, 0.1667, 0.0721], ["N", 0.5, 0.5, 0.0721], ["N", 0.6667, 0.8333, 0.0721], ["N", 0.5, 0.0, 0.0721], ["N", 0.6667, 0.3333, 0.0721], ["N", 0.8333, 0.6667, 0.0721], ["N", 0.8333, 0.1667, 0.0721], ["Ga", 0.0, 0.5, 0.1157], ["Ga", 0.1667, 0.8333, 0.1157], ["Ga", 0.0, 0.0, 0.1157], ["Ga", 0.1667, 0.3333, 0.1157], ["Ga", 0.3333, 0.6667, 0.1157], ["Ga", 0.3333, 0.1667, 0.1157], ["Ga", 0.5, 0.5, 0.1157], ["Ga", 0.6667, 0.8333, 0.1157], ["Ga", 0.5, 0.0, 0.1157], ["Ga", 0.6667, 0.3333, 0.1157], ["Ga", 0.8333, 0.6667, 0.1157], ["Ga", 0.8333, 0.1667, 0.1157], ["N", 0.1667, 0.6667, 0.13], ["N", 0.3333, 1.0, 0.13], ["N", 0.1667, 0.1667, 0.13], ["N", 0.3333, 0.5, 0.13], ["N", 0.5, 0.8333, 0.13], ["N", 0.5, 0.3333, 0.13], ["N", 0.6667, 0.6667, 0.13], ["N", 0.8333, 1.0, 0.13], ["N", 0.6667, 0.1667, 0.13], ["N", 0.8333, 0.5, 0.13], ["N", 0.0, 0.8333, 0.13], ["N", 1.0, 0.3333, 0.13], ["Ga", 0.1667, 0.6667, 0.1736], ["Ga", 0.3333, 1.0, 0.1736], ["Ga", 0.1667, 0.1667, 0.1736], ["Ga", 0.3333, 0.5, 0.1736], ["Ga", 0.5, 0.8333, 0.1736], ["Ga", 0.5, 0.3333, 0.1736], ["Ga", 0.6667, 0.6667, 0.1736], ["Ga", 0.8333, 1.0, 0.1736], ["Ga", 0.6667, 0.1667, 0.1736], ["Ga", 0.8333, 0.5, 0.1736], ["Ga", 0.0, 0.8333, 0.1736], ["Ga", 1.0, 0.3333, 0.1736], ["N", 0.0, 0.5, 0.1879], ["N", 0.1667, 0.8333, 0.1879], ["N", 0.0, 0.0, 0.1879], ["N", 0.1667, 0.3333, 0.1879], ["N", 0.3333, 0.6667, 0.1879], ["N", 0.3333, 0.1667, 0.1879], ["N", 0.5, 0.5, 0.1879], ["N", 0.6667, 0.8333, 0.1879], ["N", 0.5, 0.0, 0.1879], ["N", 0.6667, 0.3333, 0.1879], ["N", 0.8333, 0.6667, 0.1879], ["N", 0.8333, 0.1667, 0.1879], ["Ga", 0.0, 0.5, 0.2315], ["Ga", 0.1667, 0.8333, 0.2315], ["Ga", 0.0, 0.0, 0.2315], ["Ga", 0.1667, 0.3333, 0.2315], ["Ga", 0.3333, 0.6667, 0.2315], ["Ga", 0.3333, 0.1667, 0.2315], ["Ga", 0.5, 0.5, 0.2315], ["Ga", 0.6667, 0.8333, 0.2315], ["Ga", 0.5, 0.0, 0.2315], ["Ga", 0.6667, 0.3333, 0.2315], ["Ga", 0.8333, 0.6667, 0.2315], ["Ga", 0.8333, 0.1667, 0.2315], ["N", 0.1667, 0.6667, 0.2458], ["N", 0.3333, 1.0, 0.2458], ["N", 0.1667, 0.1667, 0.2458], ["N", 0.3333, 0.5, 0.2458], ["N", 0.5, 0.8333, 0.2458], ["N", 0.5, 0.3333, 0.2458], ["N", 0.6667, 0.6667, 0.2458], ["N", 0.8333, 1.0, 0.2458], ["N", 0.6667, 0.1667, 0.2458], ["N", 0.8333, 0.5, 0.2458], ["N", 0.0, 0.8333, 0.2458], ["N", 1.0, 0.3333, 0.2458], ["H", 0.3333, 1.0, 0.2685], ["H", 0.1667, 0.1667, 0.2685], ["H", 0.3333, 0.5, 0.2685], ["H", 0.5, 0.8333, 0.2685], ["H", 0.6667, 0.6667, 0.2685], ["H", 0.6667, 0.1667, 0.2685], ["H", 0.8333, 0.5, 0.2685], ["H", 0.0, 0.8333, 0.2685], ["H", 1.0, 0.3333, 0.2685], ["Al", 0.579, 0.4002, 0.6882], ["Tm", 0.1755, 0.4997, 0.6907], ["Tm", 0.6531, 0.5056, 0.9296], ["O", 0.463, 0.9723, 0.6664], ["Tm", 0.4994, 0.707, 0.9355], ["O", 0.5104, 0.9614, 0.7861], ["Tm", 0.0077, 0.1552, 0.9312], ["Tm", 0.3758, 0.4727, 0.8665], ["Tm", 0.3617, 0.0144, 0.8109], ["Tm", 0.177, 0.828, 0.8668], ["O", 0.1534, 0.8231, 0.9588], ["O", 0.3821, 0.1595, 0.7759], ["O", 0.8307, 0.1777, 0.6677], ["O", 0.2831, 0.9754, 0.7259], ["O", 0.516, 0.4308, 0.7643], ["O", 0.7045, 0.7193, 0.9157], ["Tm", 0.2506, 0.0683, 0.6899], ["O", 0.9414, 0.78, 0.7242], ["O", 0.2143, 0.1929, 0.9113], ["O", 0.6809, 0.8405, 0.9621], ["O", 0.4916, 0.0195, 0.9572], ["O", 0.6618, 0.832, 0.6659], ["O", 0.659, 0.7024, 0.7267], ["N", 0.1928, 0.6838, 0.7168], ["Tm", 0.4386, 0.5736, 0.7646], ["O", 0.2318, 0.396, 0.78], ["Tm", 0.8864, 0.9622, 0.811], ["O", 0.3421, 0.4979, 0.9125], ["Tm", 0.5623, 0.2482, 0.745], ["O", 0.6625, 0.1636, 0.7191], ["N", 0.7009, 0.5135, 0.8311], ["O", 0.0085, 0.3951, 0.7977], ["O", 0.8576, 0.1753, 0.9593], ["Tm", 0.7019, 0.1308, 0.8063], ["Tm", 0.496, 0.6538, 0.6927], ["O", 0.1818, 0.3376, 0.9574], ["Tm", 0.8567, 0.4521, 0.8077], ["O", 0.21, 0.49, 0.8434], ["Tm", 0.645, 0.0076, 0.6901], ["N", 0.5122, 0.1716, 0.8433], ["Tm", 0.6703, 0.3439, 0.8718], ["Al", 0.1282, 0.3547, 0.8152], ["N", 0.6743, 0.9847, 0.844], ["Al", 0.0316, 0.7369, 0.7988], ["O", 0.5271, 0.5035, 0.6673], ["O", 0.6841, 0.1817, 0.8965], ["O", 0.4306, 0.2637, 0.7061], ["Al", 0.3117, 0.8092, 0.6821], ["O", 0.5133, 0.8245, 0.898], ["O", 0.3488, 0.8541, 0.843], ["Al", 0.338, 0.3466, 0.9357], ["Al", 0.851, 0.6478, 0.8555], ["Al", 0.6691, 0.6656, 0.8246], ["N", 0.8252, 0.7945, 0.8462], ["Tm", 0.6818, 0.1794, 0.9431], ["O", 0.0041, 0.3559, 0.7209], ["Tm", 0.0984, 0.9407, 0.7533], ["O", 0.1528, 0.3185, 0.6665], ["O", 0.1946, 0.8534, 0.7829], ["N", 0.9983, 0.9749, 0.9537], ["O", 0.8582, 0.0215, 0.9001], ["O", 0.6604, 0.3337, 0.6647], ["Al", 0.1688, 0.1448, 0.8242], ["N", 0.1793, 0.8537, 0.6675], ["Tm", 0.0007, 0.1708, 0.6978], ["Tm", 0.2814, 0.2627, 0.755], ["O", 0.3109, 0.9906, 0.8971], ["O", 0.4903, 0.4998, 0.9573], ["Tm", 0.5159, 0.9963, 0.8765], ["O", 0.0221, 0.3424, 0.8986], ["Tm", 0.7023, 0.8411, 0.878], ["O", 0.8086, 0.0538, 0.7808], ["O", 0.3211, 0.6598, 0.96], ["O", 0.8148, 0.9946, 0.7153], ["Tm", 0.2331, 0.0239, 0.9391], ["O", 0.8452, 0.335, 0.8474], ["N", 0.6819, 0.2993, 0.7847], ["O", 0.3328, 0.5021, 0.7225], ["O", 0.9266, 0.807, 0.7847], ["O", 0.6863, 0.3632, 0.9575], ["N", 0.5052, 0.3704, 0.8961], ["Tm", 0.5218, 0.335, 0.8094], ["O", 0.8309, 0.6765, 0.9592], ["Tm", 0.1636, 0.4992, 0.933], ["O", 0.9933, 0.5022, 0.6673], ["Tm", 0.343, 0.1805, 0.8745], ["O", 0.5296, 0.6577, 0.8471], ["Tm", 0.8187, 0.3405, 0.696], ["O", 0.1897, 0.0043, 0.84], ["N", 0.3407, 0.6719, 0.6658], ["Tm", 0.6786, 0.8942, 0.753], ["Tm", 0.047, 0.4983, 0.8657], ["O", 0.5058, 0.8429, 0.7214], ["O", 0.1306, 0.6561, 0.8995], ["O", 0.838, 0.5631, 0.8919], ["O", 0.0127, 0.0101, 0.6681], ["Al", 0.8196, 0.8284, 0.9455], ["Tm", 0.0168, 0.687, 0.6924], ["O", 0.7142, 0.4549, 0.7176], ["Tm", 0.8739, 0.169, 0.8685], ["N", 0.329, 0.3024, 0.8347], ["Tm", 0.9943, 0.6582, 0.9352], ["O", 0.137, 0.1181, 0.7227], ["Tm", 0.832, 0.8327, 0.6913], ["O", 0.1185, 0.092, 0.7859], ["N", 0.0217, 0.174, 0.8332], ["O", 0.8479, 0.6801, 0.6652], ["N", 0.0116, 0.6621, 0.8367], ["N", 0.6295, 0.7334, 0.7896], ["O", 0.3225, 0.6734, 0.7789], ["Tm", 0.4786, 0.7895, 0.8186], ["O", 0.0043, 0.5074, 0.959], ["Tm", 0.3393, 0.8384, 0.7493], ["Tm", 0.112, 0.5081, 0.7591], ["Tm", 0.7671, 0.6218, 0.7538], ["O", 0.961, 0.5949, 0.7714], ["O", 0.3509, 0.2151, 0.9602]]}, "structure_after_r2scan": {"lattice_angstrom": [[9.567, 5.524, 0.0], [-9.567, 5.524, 0.0], [0.0, 0.0, 44.876]], "sites_fractional": [["Ga", 0.9982, 0.4995, 0.6255], ["Ga", 0.1606, 0.8298, 0.6266], ["Ga", 0.9978, 0.9953, 0.6267], ["Ga", 0.1646, 0.3305, 0.6259], ["Ga", 0.3324, 0.6645, 0.6249], ["Ga", 0.3329, 0.1659, 0.6149], ["Ga", 0.5017, 0.4989, 0.6255], ["Ga", 0.6632, 0.8304, 0.6241], ["Ga", 0.4918, 0.9929, 0.6255], ["Ga", 0.6668, 0.3298, 0.6243], ["Ga", 0.8319, 0.664, 0.625], ["Ga", 0.8334, 0.1666, 0.6261], ["N", 0.1638, 0.665, 0.6105], ["N", 0.3302, 0.9971, 0.6099], ["N", 0.1633, 0.1632, 0.6108], ["N", 0.3333, 0.4947, 0.6112], ["N", 0.499, 0.8328, 0.6099], ["N", 0.5011, 0.3334, 0.6101], ["N", 0.6652, 0.6646, 0.6105], ["N", 0.8336, 0.9998, 0.6117], ["N", 0.6627, 0.1602, 0.6116], ["N", 0.8314, 0.4971, 0.6105], ["N", 0.9977, 0.8325, 0.6105], ["N", 0.9986, 0.3323, 0.6112], ["Ga", 0.166, 0.6662, 0.5677], ["Ga", 0.3329, 0.9966, 0.5662], ["Ga", 0.1631, 0.1662, 0.5665], ["Ga", 0.3334, 0.4996, 0.5679], ["Ga", 0.4999, 0.833, 0.5672], ["Ga", 0.5028, 0.3363, 0.5661], ["Ga", 0.6671, 0.6669, 0.5674], ["Ga", 0.8333, 0.0002, 0.568], ["Ga", 0.6663, 0.1652, 0.5679], ["Ga", 0.8343, 0.5006, 0.5674], ["Ga", 0.9999, 0.8333, 0.5677], ["Ga", 0.9994, 0.3337, 0.5678], ["N", 0.0, 0.5, 0.5531], ["N", 0.1667, 0.8333, 0.5531], ["N", 0.0, 0.0, 0.5531], ["N", 0.1667, 0.3333, 0.5531], ["N", 0.3333, 0.6667, 0.5531], ["N", 0.3333, 0.1667, 0.5531], ["N", 0.5, 0.5, 0.5531], ["N", 0.6667, 0.8333, 0.5531], ["N", 0.5, 0.0, 0.5531], ["N", 0.6667, 0.3333, 0.5531], ["N", 0.8333, 0.6667, 0.5531], ["N", 0.8333, 0.1667, 0.5531], ["Ga", 0.0, 0.5, 0.5095], ["Ga", 0.1667, 0.8333, 0.5095], ["Ga", 0.0, 0.0, 0.5095], ["Ga", 0.1667, 0.3333, 0.5095], ["Ga", 0.3333, 0.6667, 0.5095], ["Ga", 0.3333, 0.1667, 0.5095], ["Ga", 0.5, 0.5, 0.5095], ["Ga", 0.6667, 0.8333, 0.5095], ["Ga", 0.5, 0.0, 0.5095], ["Ga", 0.6667, 0.3333, 0.5095], ["Ga", 0.8333, 0.6667, 0.5095], ["Ga", 0.8333, 0.1667, 0.5095], ["N", 0.1667, 0.6667, 0.4952], ["N", 0.3333, 1.0, 0.4952], ["N", 0.1667, 0.1667, 0.4952], ["N", 0.3333, 0.5, 0.4952], ["N", 0.5, 0.8333, 0.4952], ["N", 0.5, 0.3333, 0.4952], ["N", 0.6667, 0.6667, 0.4952], ["N", 0.8333, 1.0, 0.4952], ["N", 0.6667, 0.1667, 0.4952], ["N", 0.8333, 0.5, 0.4952], ["N", 0.0, 0.8333, 0.4952], ["N", 1.0, 0.3333, 0.4952], ["Ga", 0.1667, 0.6667, 0.4516], ["Ga", 0.3333, 1.0, 0.4516], ["Ga", 0.1667, 0.1667, 0.4516], ["Ga", 0.3333, 0.5, 0.4516], ["Ga", 0.5, 0.8333, 0.4516], ["Ga", 0.5, 0.3333, 0.4516], ["Ga", 0.6667, 0.6667, 0.4516], ["Ga", 0.8333, 1.0, 0.4516], ["Ga", 0.6667, 0.1667, 0.4516], ["Ga", 0.8333, 0.5, 0.4516], ["Ga", 0.0, 0.8333, 0.4516], ["Ga", 1.0, 0.3333, 0.4516], ["N", 0.0, 0.5, 0.4373], ["N", 0.1667, 0.8333, 0.4373], ["N", 0.0, 0.0, 0.4373], ["N", 0.1667, 0.3333, 0.4373], ["N", 0.3333, 0.6667, 0.4373], ["N", 0.3333, 0.1667, 0.4373], ["N", 0.5, 0.5, 0.4373], ["N", 0.6667, 0.8333, 0.4373], ["N", 0.5, 0.0, 0.4373], ["N", 0.6667, 0.3333, 0.4373], ["N", 0.8333, 0.6667, 0.4373], ["N", 0.8333, 0.1667, 0.4373], ["Ga", 0.0, 0.5, 0.3937], ["Ga", 0.1667, 0.8333, 0.3937], ["Ga", 0.0, 0.0, 0.3937], ["Ga", 0.1667, 0.3333, 0.3937], ["Ga", 0.3333, 0.6667, 0.3937], ["Ga", 0.3333, 0.1667, 0.3937], ["Ga", 0.5, 0.5, 0.3937], ["Ga", 0.6667, 0.8333, 0.3937], ["Ga", 0.5, 0.0, 0.3937], ["Ga", 0.6667, 0.3333, 0.3937], ["Ga", 0.8333, 0.6667, 0.3937], ["Ga", 0.8333, 0.1667, 0.3937], ["N", 0.1667, 0.6667, 0.3795], ["N", 0.3333, 1.0, 0.3795], ["N", 0.1667, 0.1667, 0.3795], ["N", 0.3333, 0.5, 0.3795], ["N", 0.5, 0.8333, 0.3795], ["N", 0.5, 0.3333, 0.3795], ["N", 0.6667, 0.6667, 0.3795], ["N", 0.8333, 1.0, 0.3795], ["N", 0.6667, 0.1667, 0.3795], ["N", 0.8333, 0.5, 0.3795], ["N", 0.0, 0.8333, 0.3795], ["N", 1.0, 0.3333, 0.3795], ["H", 0.3333, 1.0, 0.3567], ["H", 0.1667, 0.1667, 0.3567], ["H", 0.3333, 0.5, 0.3567], ["H", 0.5, 0.8333, 0.3567], ["H", 0.6667, 0.6667, 0.3567], ["H", 0.6667, 0.1667, 0.3567], ["H", 0.8333, 0.5, 0.3567], ["H", 0.0, 0.8333, 0.3567], ["H", 1.0, 0.3333, 0.3567], ["Ga", 0.0006, 0.5014, 0.0001], ["Ga", 0.163, 0.8308, 0.0008], ["Ga", 1.0, 0.9948, 0.9976], ["Ga", 0.1696, 0.3344, 0.9997], ["Ga", 0.33, 0.667, 0.0005], ["Ga", 0.3372, 0.1792, 0.0022], ["Ga", 0.5004, 0.502, 0.9998], ["Ga", 0.6674, 0.8387, 0.0036], ["Ga", 0.4951, 0.0017, 0.9992], ["Ga", 0.6696, 0.3394, 0.9994], ["Ga", 0.8336, 0.6675, 0.0022], ["Ga", 0.8431, 0.1675, 0.0005], ["N", 0.1656, 0.6673, 0.0151], ["N", 0.3303, 0.004, 0.0137], ["N", 0.1635, 0.1661, 0.0143], ["N", 0.3345, 0.501, 0.0144], ["N", 0.4967, 0.8366, 0.0144], ["N", 0.5068, 0.3406, 0.0153], ["N", 0.6656, 0.6672, 0.015], ["N", 0.838, 0.0019, 0.0156], ["N", 0.6698, 0.1687, 0.0124], ["N", 0.8352, 0.5015, 0.0147], ["N", 0.9998, 0.8321, 0.0155], ["N", 0.0052, 0.338, 0.0143], ["Ga", 0.1663, 0.6666, 0.058], ["Ga", 0.3326, 0.0003, 0.0575], ["Ga", 0.165, 0.166, 0.0575], ["Ga", 0.3334, 0.4998, 0.0577], ["Ga", 0.4989, 0.8339, 0.0579], ["Ga", 0.5016, 0.3349, 0.0582], ["Ga", 0.6662, 0.6659, 0.0582], ["Ga", 0.8352, 0.0009, 0.0582], ["Ga", 0.6672, 0.1669, 0.0568], ["Ga", 0.8337, 0.5, 0.0579], ["Ga", 0.0002, 0.834, 0.0581], ["Ga", 0.0012, 0.3343, 0.0577], ["N", 0.0, 0.5, 0.0721], ["N", 0.1667, 0.8333, 0.0721], ["N", 0.0, 0.0, 0.0721], ["N", 0.1667, 0.3333, 0.0721], ["N", 0.3333, 0.6667, 0.0721], ["N", 0.3333, 0.1667, 0.0721], ["N", 0.5, 0.5, 0.0721], ["N", 0.6667, 0.8333, 0.0721], ["N", 0.5, 0.0, 0.0721], ["N", 0.6667, 0.3333, 0.0721], ["N", 0.8333, 0.6667, 0.0721], ["N", 0.8333, 0.1667, 0.0721], ["Ga", 0.0, 0.5, 0.1157], ["Ga", 0.1667, 0.8333, 0.1157], ["Ga", 0.0, 0.0, 0.1157], ["Ga", 0.1667, 0.3333, 0.1157], ["Ga", 0.3333, 0.6667, 0.1157], ["Ga", 0.3333, 0.1667, 0.1157], ["Ga", 0.5, 0.5, 0.1157], ["Ga", 0.6667, 0.8333, 0.1157], ["Ga", 0.5, 0.0, 0.1157], ["Ga", 0.6667, 0.3333, 0.1157], ["Ga", 0.8333, 0.6667, 0.1157], ["Ga", 0.8333, 0.1667, 0.1157], ["N", 0.1667, 0.6667, 0.13], ["N", 0.3333, 1.0, 0.13], ["N", 0.1667, 0.1667, 0.13], ["N", 0.3333, 0.5, 0.13], ["N", 0.5, 0.8333, 0.13], ["N", 0.5, 0.3333, 0.13], ["N", 0.6667, 0.6667, 0.13], ["N", 0.8333, 1.0, 0.13], ["N", 0.6667, 0.1667, 0.13], ["N", 0.8333, 0.5, 0.13], ["N", 0.0, 0.8333, 0.13], ["N", 1.0, 0.3333, 0.13], ["Ga", 0.1667, 0.6667, 0.1736], ["Ga", 0.3333, 1.0, 0.1736], ["Ga", 0.1667, 0.1667, 0.1736], ["Ga", 0.3333, 0.5, 0.1736], ["Ga", 0.5, 0.8333, 0.1736], ["Ga", 0.5, 0.3333, 0.1736], ["Ga", 0.6667, 0.6667, 0.1736], ["Ga", 0.8333, 1.0, 0.1736], ["Ga", 0.6667, 0.1667, 0.1736], ["Ga", 0.8333, 0.5, 0.1736], ["Ga", 0.0, 0.8333, 0.1736], ["Ga", 1.0, 0.3333, 0.1736], ["N", 0.0, 0.5, 0.1879], ["N", 0.1667, 0.8333, 0.1879], ["N", 0.0, 0.0, 0.1879], ["N", 0.1667, 0.3333, 0.1879], ["N", 0.3333, 0.6667, 0.1879], ["N", 0.3333, 0.1667, 0.1879], ["N", 0.5, 0.5, 0.1879], ["N", 0.6667, 0.8333, 0.1879], ["N", 0.5, 0.0, 0.1879], ["N", 0.6667, 0.3333, 0.1879], ["N", 0.8333, 0.6667, 0.1879], ["N", 0.8333, 0.1667, 0.1879], ["Ga", 0.0, 0.5, 0.2315], ["Ga", 0.1667, 0.8333, 0.2315], ["Ga", 0.0, 0.0, 0.2315], ["Ga", 0.1667, 0.3333, 0.2315], ["Ga", 0.3333, 0.6667, 0.2315], ["Ga", 0.3333, 0.1667, 0.2315], ["Ga", 0.5, 0.5, 0.2315], ["Ga", 0.6667, 0.8333, 0.2315], ["Ga", 0.5, 0.0, 0.2315], ["Ga", 0.6667, 0.3333, 0.2315], ["Ga", 0.8333, 0.6667, 0.2315], ["Ga", 0.8333, 0.1667, 0.2315], ["N", 0.1667, 0.6667, 0.2458], ["N", 0.3333, 1.0, 0.2458], ["N", 0.1667, 0.1667, 0.2458], ["N", 0.3333, 0.5, 0.2458], ["N", 0.5, 0.8333, 0.2458], ["N", 0.5, 0.3333, 0.2458], ["N", 0.6667, 0.6667, 0.2458], ["N", 0.8333, 1.0, 0.2458], ["N", 0.6667, 0.1667, 0.2458], ["N", 0.8333, 0.5, 0.2458], ["N", 0.0, 0.8333, 0.2458], ["N", 1.0, 0.3333, 0.2458], ["H", 0.3333, 1.0, 0.2685], ["H", 0.1667, 0.1667, 0.2685], ["H", 0.3333, 0.5, 0.2685], ["H", 0.5, 0.8333, 0.2685], ["H", 0.6667, 0.6667, 0.2685], ["H", 0.6667, 0.1667, 0.2685], ["H", 0.8333, 0.5, 0.2685], ["H", 0.0, 0.8333, 0.2685], ["H", 1.0, 0.3333, 0.2685], ["Al", 0.5774, 0.3932, 0.688], ["Tm", 0.1707, 0.4901, 0.6908], ["Tm", 0.655, 0.5011, 0.9296], ["O", 0.4563, 0.9667, 0.6665], ["Tm", 0.4957, 0.6998, 0.935], ["O", 0.504, 0.9402, 0.7862], ["Tm", 0.0169, 0.1444, 0.9314], ["Tm", 0.3943, 0.4718, 0.8685], ["Tm", 0.3589, 0.0048, 0.8103], ["Tm", 0.1755, 0.823, 0.8667], ["O", 0.1579, 0.8259, 0.9594], ["O", 0.3787, 0.1499, 0.7754], ["O", 0.826, 0.1692, 0.6678], ["O", 0.28, 0.9667, 0.7255], ["O", 0.5157, 0.4213, 0.7634], ["O", 0.6999, 0.7149, 0.9171], ["Tm", 0.2491, 0.0609, 0.6898], ["O", 0.9338, 0.7704, 0.7247], ["O", 0.223, 0.1864, 0.913], ["O", 0.672, 0.835, 0.9631], ["O", 0.4833, 0.0257, 0.9583], ["O", 0.6587, 0.8252, 0.6655], ["O", 0.6498, 0.691, 0.7269], ["N", 0.187, 0.6731, 0.7171], ["Tm", 0.4422, 0.5667, 0.7619], ["O", 0.2342, 0.3893, 0.7787], ["Tm", 0.8887, 0.963, 0.8115], ["O", 0.3423, 0.4939, 0.9134], ["Tm", 0.5603, 0.2404, 0.745], ["O", 0.6607, 0.1546, 0.7193], ["N", 0.7021, 0.5088, 0.8313], ["O", 0.0391, 0.4193, 0.8043], ["O", 0.8637, 0.1751, 0.9597], ["Tm", 0.6894, 0.1129, 0.8063], ["Tm", 0.4923, 0.6457, 0.6921], ["O", 0.1816, 0.3352, 0.9577], ["Tm", 0.8562, 0.4413, 0.8081], ["O", 0.2509, 0.5162, 0.8415], ["Tm", 0.6387, 0.9978, 0.6902], ["N", 0.5115, 0.1649, 0.8427], ["Tm", 0.6731, 0.3412, 0.8716], ["Al", 0.1602, 0.3626, 0.8165], ["N", 0.6864, 0.9854, 0.8451], ["Al", 0.0267, 0.7267, 0.7987], ["O", 0.5257, 0.4958, 0.6668], ["O", 0.6827, 0.178, 0.8967], ["O", 0.4277, 0.2573, 0.7056], ["Al", 0.305, 0.8006, 0.6825], ["O", 0.5175, 0.8245, 0.8985], ["O", 0.3462, 0.8453, 0.8429], ["Al", 0.3381, 0.3421, 0.9365], ["Al", 0.853, 0.6439, 0.8556], ["Al", 0.6748, 0.6643, 0.8245], ["N", 0.8321, 0.7929, 0.8462], ["Tm", 0.6867, 0.1739, 0.9427], ["O", 0.0003, 0.3458, 0.7211], ["Tm", 0.0942, 0.9315, 0.7536], ["O", 0.1461, 0.3081, 0.6662], ["O", 0.19, 0.8426, 0.7829], ["N", 0.9836, 0.9649, 0.9563], ["O", 0.8633, 0.0213, 0.9004], ["O", 0.6557, 0.3234, 0.6646], ["Al", 0.17, 0.1404, 0.8235], ["N", 0.1728, 0.8446, 0.6678], ["Tm", 0.9949, 0.1603, 0.6984], ["Tm", 0.2806, 0.2547, 0.7538], ["O", 0.3219, 0.9858, 0.8962], ["O", 0.4911, 0.4967, 0.9579], ["Tm", 0.5219, 0.992, 0.8744], ["O", 0.0329, 0.3447, 0.8969], ["Tm", 0.7077, 0.8386, 0.8782], ["O", 0.8056, 0.0473, 0.7808], ["O", 0.3178, 0.6567, 0.9601], ["O", 0.8078, 0.9848, 0.7156], ["Tm", 0.2924, 0.0239, 0.9411], ["O", 0.8495, 0.3363, 0.849], ["N", 0.68, 0.2889, 0.7847], ["O", 0.3297, 0.4888, 0.7206], ["O", 0.9223, 0.7969, 0.7847], ["O", 0.6848, 0.3542, 0.9579], ["N", 0.505, 0.3654, 0.8963], ["Tm", 0.521, 0.3311, 0.809], ["O", 0.8275, 0.6697, 0.9601], ["Tm", 0.158, 0.4937, 0.9315], ["O", 0.9877, 0.4931, 0.6672], ["Tm", 0.3385, 0.1719, 0.8745], ["O", 0.5415, 0.6585, 0.8486], ["Tm", 0.8154, 0.3316, 0.6967], ["O", 0.1922, 0.0025, 0.8401], ["N", 0.3357, 0.6662, 0.6656], ["Tm", 0.6688, 0.8865, 0.7543], ["Tm", 0.0637, 0.4969, 0.8611], ["O", 0.499, 0.8317, 0.7207], ["O", 0.1279, 0.6478, 0.8986], ["O", 0.8339, 0.5656, 0.8929], ["O", 0.0058, 0.0014, 0.6681], ["Al", 0.8113, 0.8214, 0.9469], ["Tm", 0.0103, 0.6765, 0.6933], ["O", 0.7127, 0.4472, 0.7172], ["Tm", 0.8802, 0.1694, 0.8682], ["N", 0.3256, 0.3035, 0.8339], ["Tm", 0.9967, 0.664, 0.9341], ["O", 0.1317, 0.1066, 0.7224], ["Tm", 0.8265, 0.8234, 0.6919], ["O", 0.1159, 0.0842, 0.7859], ["N", 0.0307, 0.179, 0.8332], ["O", 0.8423, 0.6713, 0.6652], ["N", 0.0118, 0.657, 0.8368], ["N", 0.6254, 0.7208, 0.7897], ["O", 0.3185, 0.6596, 0.7776], ["Tm", 0.4463, 0.7474, 0.8193], ["O", 0.0037, 0.5114, 0.9587], ["Tm", 0.3344, 0.8286, 0.7492], ["Tm", 0.1099, 0.497, 0.7605], ["Tm", 0.763, 0.6146, 0.7549], ["O", 0.9578, 0.584, 0.7715], ["O", 0.3532, 0.2162, 0.962]]}, "definitions": "The barrier for holes is the channel's valence edge less the insulator's, and that for electrons is the insulator's conduction edge less the channel's. By our own rule, the glass's valence edge passes over one filled level for every 20 anions, which in oxides usually puts it 0.2 to 0.7 eV under the highest, and with nitrogen can put it further. Its conduction edge passes over up to as many empty levels that are spread over fewer than ten atoms.", "run_times": ["r²SCAN and HSE06 on the channel's crystal in our DFT code (4 atoms): 11 s on 16 vCPUs (Intel Xeon).", "melt, quench and vibrations of the glass with PET-MAD, 6 runs (104 atoms): 1,090 to 2,278 s each on 4 vCPUs (AMD EPYC, Intel Xeon).", "r²SCAN relaxation of the glass in our DFT code, 6 runs (104 atoms): 208 to 635 s each on 16 vCPUs (Intel Xeon).", "levels of the glass in our DFT code, once with HSE06 and twice with dielectric-dependent PBE0, 6 runs (104 atoms): 321 to 782 s each on 16 vCPUs (Intel Xeon).", "melt and quench of the insulator on the channel with PET-MAD, 10 runs (285 atoms): 879 to 3,126 s each on 16 vCPUs (AMD EPYC, Intel Xeon).", "r²SCAN relaxation of the stack in our DFT code, 10 runs (375 atoms): 431 to 1,145 s each on 16 vCPUs (Intel Xeon)."]}